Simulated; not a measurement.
{"formula": "Ra3Sb2S8", "space_group": "P-3m1", "property": "relaxed structure and formation energy", "method": {"name": "r²SCAN+rVV10", "program": "dft", "known_error": "On compounds with a large volume per atom in our tests, it missed measured formation enthalpies by 0.06 eV per atom and volumes by 1.7% on average."}, "notes": ["A learned potential took the relaxation's first steps, and DFT finished it. No distortion of lower symmetry was looked for, except any that an order of spins or orbitals brings, so the crystal may be unstable against one.", "The values with spin–orbit coupling rest on a further run, with no atom moved. All the others leave it out.", "The hull is built from a list of measured and predicted phases of these elements, in the same method. Most of those were relaxed by a learned potential and then loosely by DFT, which in a few left the potential's cell as it was.", "A label such as Ra1 counts that element's sites, in the structure's order.", "The formation energy is relative to bcc Ra, rhombohedral Sb and orthorhombic S₈.", "Our list of phases has no other structure of this formula, so none was compared.", "Nearly all the compounds of Ra from which the hull is built are copies of like elements' compounds, so a missing competing phase is likelier than usual.", "Radium has no stable isotope, so this crystal is radioactive.", "The gap in r²SCAN+rVV10 is typically 20 to 30% too narrow, by our tests."], "structure": {"cell": {"a": 6.97, "c": 9.173}, "sites": [["Ra", "1a", 0, 0, 0], ["Ra", "2d", "1/3", "2/3", 0.3807], ["Sb", "2d", "1/3", "2/3", 0.7925], ["S", "2d", "1/3", "2/3", 0.0437], ["S", "6i", 0.1581, 0.8419, 0.6871]], "relaxed_in": "r²SCAN+rVV10", "before_relaxation": {"source": "a guess, made by putting other elements into another crystal's structure, with its cell estimated from like compounds, by learned potentials and a fit to DFT's volumes", "space_group": "P-3m1", "cell": {"a": 7.054, "c": 9.262}, "sites": [["Ra", "1a", 0, 0, 0], ["Ra", "2d", "1/3", "2/3", 0.3739], ["Sb", "2d", "1/3", "2/3", 0.7907], ["S", "2d", "1/3", "2/3", 0.0404], ["S", "6i", 0.1591, 0.8409, 0.689]]}}, "values": {"formation_energy_eV_per_atom": -1.27, "energy_above_hull_meV_per_atom": 30, "cohesive_energy_eV_per_atom": 3.98, "band_gap_eV": 1.78, "gap_is_direct": true, "least_direct_gap_eV": 1.78, "density_g_per_cm3": 5.07, "volume_Å3_per_atom": 29.69, "magnetic_order": "none", "formation_energy_with_spin_orbit_eV_per_atom": -1.265, "band_gap_with_spin_orbit_eV": 1.79, "least_direct_gap_with_spin_orbit_eV": 1.79, "dimensions_of_bonding": 3, "is_polar": false, "nearest_neighbours_Å": {"Sb–S": 2.3, "Ra–S": 3.09}, "neighbours": {"Ra1": "12 S (6 at 3.45 and 6 at 4.04 Å) [distorted RaS₁₂ icosahedron]", "Ra2": "10 S (1 at 3.09, 3 at 3.52 and 6 at 3.54 Å)", "Sb": "4 S (1 at 2.30 and 3 at 2.33 Å) [SbS₄ tetrahedron, angles 104 to 115°]", "S1": "1 Sb at 2.30 Å and 4 Ra (1 at 3.09 and 3 at 4.04 Å)", "S2": "1 Sb at 2.33 Å and 4 Ra (1 at 3.45, 1 at 3.52 and 2 at 3.54 Å)"}, "shortest_distances_of_other_pairs_Å": {"Ra–Sb": 3.78}, "lowest_mixture_of_other_formulas": [{"formula": "Ra3Sb2S7", "space_group": "C2/c", "share_of_atoms": 0.615, "formation_energy_eV_per_atom": -1.403, "structure_is_by_analogy": true}, {"formula": "RaS3", "space_group": "P-42_1m", "share_of_atoms": 0.205, "formation_energy_eV_per_atom": -1.265, "structure_is_by_analogy": true}, {"formula": "RaSb2S4", "space_group": "P2_1/c", "share_of_atoms": 0.179, "formation_energy_eV_per_atom": -0.988, "structure_is_by_analogy": true}], "energy_above_that_mixture_meV_per_atom": 30}, "notes_on_the_results": {"notes": ["Through its 12 S, Ra1 shares faces with 6 Ra, edges with 6 Ra and 6 Sb, and corners with 6 Ra. Through its 10 S, Ra2 shares faces with 6 Ra and 1 Sb, edges with 3 Sb, and corners with 9 Ra and 1 Sb. Through its 4 S, Sb shares a face with 1 Ra, edges with 6 Ra, and a corner with 1 Ra.", "The relaxed crystal is itself among the listed phases, one built by analogy with a form of Ba₃P₂S₈.", "No moments survive from a start with parallel spins.", "The band gap is direct, at A. The valence bands are as high at Γ, to within 0.01 eV."]}, "run_times": {"relaxation_and_ground_state": ["The learned potential PET-MAD, first guess at the structure, which DFT may not use (13 atoms): 9 s on 4 vCPUs (AMD EPYC).", "r²SCAN+rVV10 single point, 3 runs (13 atoms): from 28 s (18 k-points) to 62 s (36 k-points, spin-polarised) on 4 vCPUs (Intel Xeon), summing to 2.2 min.", "r²SCAN+rVV10 relaxation (13 atoms, 36 k-points, 7 steps): 61 s on 16 vCPUs (Intel Xeon).", "r²SCAN+rVV10 single point with band energies, 2 runs (13 atoms, 36 k-points): 31 s (bands at 24 k-points) and 36 s (bands at 6 k-points) on 4 vCPUs (Intel Xeon).", "r²SCAN+rVV10+SOC single point with band energies (13 atoms, 18 k-points, bands at 10 k-points): 51 s on 16 vCPUs (Intel Xeon).", "Together these used 44 vCPU-minutes."]}}